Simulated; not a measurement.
{"formula": "Mg3ZrRh4", "space_group": "R-3m", "property": "electric field gradients and quadrupole couplings", "method": {"name": "r²SCAN", "program": "dft", "known_error": "In our tests on 74 crystals, 83 quadrupole couplings of various elements lay typically 10% from the measured ones, and within 25% four times in five, though small ones can be far off."}, "notes": ["The gradients are for atoms at rest. Vzz is the tensor's principal value of largest size. A coupling is the size of eQVzz/h, for the isotope's tabulated quadrupole moment Q (Stone, IAEA, INDC(NDS)-0833, 2021). A site's number counts its element's sites in the structure's order."], "caution": "Some of these results are doubtful; see the notes after them.", "values": {"sites": {"Mg1": {"Vzz_1e21_V_per_m2": -0.13, "asymmetry": 0.0, "Vzz_axis": "along c (towards a neighbouring Rh)", "isotope": "25Mg", "quadrupole_coupling_size_MHz": 0.636, "highest_NQR_line_MHz": 0.191}, "Mg2": {"Vzz_1e21_V_per_m2": 0.06, "asymmetry": 0.0, "Vzz_axis": "along c (towards a neighbouring Rh)", "isotope": "25Mg", "quadrupole_coupling_size_MHz": 0.299, "highest_NQR_line_MHz": 0.09}, "Zr": {"Vzz_1e21_V_per_m2": 0.39, "asymmetry": 0.0, "isotope": "91Zr", "quadrupole_coupling_size_MHz": 1.66, "highest_NQR_line_MHz": 0.499}, "Rh1": {"Vzz_1e21_V_per_m2": -3.27, "asymmetry": 0.0}, "Rh2": {"Vzz_1e21_V_per_m2": 4.96, "asymmetry": 0.0}}}, "structure": {"cell": {"a": 4.45, "c": 21.649}, "sites": [["Mg", "3a", 0, 0, 0], ["Mg", "6c", 0, 0, 0.2534], ["Zr", "3b", 0, 0, 0.5], ["Rh", "6c", 0, 0, 0.125], ["Rh", "6c", 0, 0, 0.3762]], "relaxed_in": "r²SCAN", "starting_structure": "a calculated one from the Alexandria database"}, "ground_state": {"method": "r²SCAN", "program": "dft", "energy_above_hull_meV_per_atom": 6, "magnetic_order": "none"}, "notes_on_the_results": {"notes": ["At Zr, Rh1 and Rh2, a coarser mesh of k-points may change the gradient by up to a quarter, or by 0.04 × 10²¹ V/m² where it is small.", "The remaining notes are on the crystal's structure and ground state.", "The crystal lies 6 meV per atom above another structure of this formula, one from OQMD in space group P4/mmm."]}, "run_times": {"this_property": ["r²SCAN single point with electric field gradients (8 atoms, 4,000 k-points): 15 s on 16 vCPUs (AMD EPYC).", "r²SCAN single point with electric field gradients (8 atoms, 1,372 k-points): 20 s on 4 vCPUs (AMD EPYC).", "Together these used 5.3 vCPU-minutes."]}}